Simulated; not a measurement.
{"material": "amorphous Al₅₄Si₄₆ oxide", "nominal_atomic_percent": {"Al": 19.78, "O": 63.37, "Si": 16.85}, "how_its_cells_were_made": "The learned potential PET-MAD-S 1.6 cooled 6 melts of about 101 atoms (starting temperature 3800 to 4200 K) at 84 to 92 K/ps, with its pressure corrected to DFT's, to 45% of their starting temperature, and then to 300 K in a few ps. VASP, in r²SCAN+rVV10 without spin, then relaxed each glass's atoms and volume at 0 K. Springs kept the hot anions from pairing. So fast a quench leaves more disorder than a real glass has, and the composition may really crystallise or unmix.", "cell": "Number 1 of 6. One cell's values scatter about the glass's.", "atoms_in_the_cell": {"Al": 20, "O": 64, "Si": 17}, "structure": {"method": "A learned potential's quench, last relaxed in r²SCAN+rVV10 by our DFT code.", "cubic_cell_side_angstrom": 10.743, "positions_angstrom": {"Al": [[2.75, 2.53, 4.11], [4.33, 5.41, 10.4], [2.72, 1.76, 1.23], [5.62, 5.91, 5.21], [0.14, 6.49, 5.68], [7.3, 3.36, 6.07], [9.43, 8.85, 6.96], [5.15, 8.42, 10.31], [8.88, 5.79, 7.77], [5.18, 6.97, 2.19], [6.3, 4.26, 8.6], [1.93, 8.41, 5.64], [8.47, 0.36, 1.85], [10.67, 1.77, 10.74], [7.71, 0.51, 7.17], [8.47, 0.44, 4.59], [3.15, 5.51, 4.47], [8.65, 5.57, 4.41], [6.9, 7.43, 8.58], [4.18, 3.88, 7.27]], "O": [[9.31, 5.73, 6.0], [4.82, 10.16, 3.05], [3.69, 9.03, 9.59], [3.72, 1.23, 4.58], [0.13, 8.33, 5.94], [10.15, 1.11, 1.59], [1.67, 3.32, 5.2], [0.36, 8.87, 10.72], [1.44, 9.24, 8.33], [6.7, 7.79, 2.03], [3.33, 8.4, 6.93], [6.97, 5.74, 8.0], [0.42, 2.8, 7.52], [9.16, 1.2, 7.74], [9.63, 2.82, 9.71], [9.71, 9.59, 8.51], [3.12, 0.1, 1.1], [0.14, 6.23, 7.6], [4.56, 4.43, 8.95], [7.54, 1.62, 5.67], [1.07, 7.37, 2.03], [8.14, 7.21, 4.01], [8.46, 7.57, 7.69], [5.0, 5.3, 1.4], [10.47, 6.04, 3.89], [9.34, 8.26, 1.78], [2.22, 4.66, 7.41], [2.11, 5.24, 3.13], [5.73, 7.52, 5.72], [6.77, 0.25, 8.62], [1.4, 2.75, 0.4], [5.03, 10.03, 5.72], [5.55, 10.27, 0.32], [7.94, 1.6, 2.94], [7.0, 8.66, 9.99], [4.32, 8.31, 1.28], [3.95, 3.76, 3.6], [1.7, 1.66, 2.82], [3.16, 2.44, 7.17], [8.39, 10.02, 6.04], [4.63, 6.36, 3.74], [7.03, 3.52, 9.95], [1.95, 6.66, 5.34], [5.92, 3.31, 7.16], [0.8, 4.75, 9.57], [0.29, 4.95, 1.39], [7.0, 4.86, 5.14], [5.68, 8.57, 7.98], [4.23, 5.05, 5.89], [8.95, 5.34, 9.61], [0.59, 0.55, 9.79], [0.65, 9.87, 2.47], [8.09, 0.22, 0.21], [8.79, 3.96, 3.7], [2.7, 9.51, 4.57], [10.2, 0.75, 4.2], [2.78, 5.12, 0.33], [8.1, 9.9, 3.17], [4.13, 2.75, 1.27], [2.44, 6.81, 8.85], [6.37, 3.56, 2.57], [8.62, 3.73, 7.37], [8.65, 3.58, 1.16], [5.37, 6.74, 9.96]], "Si": [[4.83, 3.84, 2.22], [8.51, 4.0, 10.34], [9.65, 2.64, 8.0], [0.28, 9.78, 9.36], [5.01, 8.64, 6.56], [1.39, 5.66, 8.39], [0.76, 5.9, 2.65], [1.36, 4.45, 0.29], [8.05, 8.23, 2.8], [4.03, 10.43, 4.48], [4.39, 9.97, 1.5], [6.94, 10.31, 10.05], [7.94, 3.21, 2.6], [2.76, 8.38, 8.53], [0.37, 0.65, 2.9], [0.17, 8.6, 1.54], [1.79, 3.17, 6.8]]}}, "density": {"method": "The volume that VASP's r²SCAN+rVV10 gave after the learned potential's quench.", "known_error": "It was 4% from the measured density (root mean square) in 45 oxide glasses and dense films.", "g_per_cm3": 2.73}, "thermal_conductivity": {"method": "Calculated by the harmonic theory of Allen and Feldman, in r²SCAN+rVV10 without spin, by our plane-wave PAW DFT code. That relaxed the cell's atoms again at its volume, to 0.003 eV/Å, and found its force constants by perturbation theory, at 500 eV and Γ. They were interpolated to 4×4×4 wavevectors, with the long-ranged forces of the Born charges. A mode's diffusivity sums its couplings to the others by the heat flux, and we gave that sum's delta function a Gaussian's standard deviation of 1.5 meV, which is four spacings of the lower half of the modes. The modes have Bose–Einstein statistics, and the structure is frozen at every temperature. Anharmonicity, the long free paths of sound waves, any electrons' heat and a film's interfaces are left out.", "known_error": "It usually reads low, and it failed its check on films. For about 55 bulk oxide glasses at room temperature, it gave a median 0.8 of the measured value, and 0.65 to 1.1 for eight in ten. About a quarter of those were measured as diffusivities, which we multiplied by our own heat capacities. For 19 oxide and nitride films the median was 0.8 too, but that range was 0.5 to 1.6, and it predicted the changes between one laboratory's films no better than assuming none. In–Zn and In–Ga–Zn oxides read 0.45 to 0.75, and no oxide of Hf or Zr could be checked. Other temperatures are nearly unchecked, and the cold values can be much lower still, as Si₃N₄'s was at 100 K.", "cautions": ["Some of these results are doubtful; see the notes after them."], "at_300_k_w_per_m_k": 1.14, "along_x_y_and_z_at_300_k_w_per_m_k": [1.08, 1.1, 1.22], "by_temperature_w_per_m_k": {"100 K": 0.509, "150 K": 0.746, "200 K": 0.919, "250 K": 1.04, "300 K": 1.14, "400 K": 1.26, "500 K": 1.33, "600 K": 1.38}, "notes_on_the_results": {"cautions": ["In this cell, some interpolated modes away from Γ are imaginary, and are left out."]}}, "dielectric_response": {"method": "Perturbation theory in r²SCAN+rVV10 by our DFT code, on a shifted 2×2×2 mesh, with the ions' part from the harmonic modes at Γ. One soft mode can dominate that part in a cell.", "known_error": "These weren't themselves checked against measurements. In 356 oxide cells both constants were a median 2% above those of a method in VASP, whose static constant erred by about 25% against measured oxides. That one was 1.6 to 1.8 times too high for five of nine films with much La or Zr, and only 0.4 to 0.6 of the four highest measured constants, those of Nb₂O₅, SrTa₂O₆, LaLuO₃ and a bismuth borate.", "electronic_dielectric_constant": 2.52, "static_dielectric_constant": 6.75, "mean_born_charges_e": {"Al": 2.76, "O": -1.71, "Si": 3.21}}, "run_times": ["r²SCAN+rVV10 relaxation, perturbation theory with a field and Allen–Feldman sums in our DFT code (101 atoms): 350 s on 16 vCPUs (AMD EPYC)."]}